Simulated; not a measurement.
{"material": "amorphous SiO₂/largely crystalline HfO₂ with an oxide layer of 50% Ge and 50% In", "family": "dipole layers between amorphous silica and largely crystalline hafnia", "design": {"dopant": "In", "codopant": "Ge", "share": 50}, "added_cations_1e14_per_cm2": {"Ge": 3.63, "In": 3.63}, "method": "Learned potentials made this structure. NEP89 quenched the two films, and PET-MAD relaxed them, and then, with every mass set to 25 u, melted the middle of the stack at 5000 K, held it at 3200 K for 4.5 ps, cooled it to 1400 K in 9 ps and then to 100 K, and relaxed it. r²SCAN at 500 eV (PAW, Γ point, dipole correction) then relaxed it for up to 12 steps, towards 0.12 eV/Å. Atoms tagged 0 stayed where the potentials put them, and those tagged 2 moved as one body. The undoped stacks' and crystalline oxides' values were calculated beforehand in the DFT code, with the same PAW files. A threshold shift is the vacuum step of a blank, which is the same stack with a layer of HfO₂, less this stack's.", "check_against_measurements": "This method missed its check: for six elements, differences between mean shifts were 0.32 V off, where 0.25 was allowed and predicting no change gives 0.44. That supports a large change's direction, and not its size. The other quantities are unchecked. No measured shift was compared for Ge. No measured shift was compared for In.", "limits": "There is no silicon channel, gate metal or fixed charge, and the layer was put at the interface by hand. The potentials have no explicit long-range electrostatics. PET-MAD's energies favour large dipoles more than r²SCAN's do, so it probably exaggerates differences between layers. The slab's free faces can set its gap. The melt's height is fixed by an assumed volume for each oxide, which the added thickness mostly repeats.", "note": "This is one small glass. Its step scatters from glass to glass by 0.6 to 1.2 V, depending on the layer, so only the mean of many is a prediction. A state's shares are as the DFT code divides it among the atoms, and another division would give other shares.", "zero_of_the_shifts": "The blank only adds HfO₂ to HfO₂, which should shift nothing, yet its vacuum step lies 0.26 ± 0.05 V from that of the stack with no layer, for an unknown cause. So the zero of these shifts is unsure by about that much, and those from the blank were mostly more negative than the measured ones. This layer's mean shift is negative from the blank and positive from the stack with no layer, so the calculation doesn't show which way it moves a threshold.", "threshold_shift_of_all_cells_V": {"mean": -0.031, "standard_error": 0.067, "cells": 126, "mean_from_the_stack_with_no_layer": 0.234}, "r2SCAN": {"vacuum_step_hafnia_less_silica_eV": -0.027, "slab_gap_eV": 2.619, "highest_filled_state_shares": {"Si": 0.0, "O": 0.96, "Hf": 0.04, "Ge": 0.0, "In": 0.0}, "lowest_empty_state_shares": {"Si": 0.05, "O": 0.55, "Hf": 0.02, "Ge": 0.05, "In": 0.33}, "threshold_shift_V": -1.814, "largest_force_left_eV_per_angstrom": 0.116, "dopants": {"Ge": {"effective_coordination_number": 4.34, "oxygen_bond_angstrom": 1.795, "share_of_its_oxygens_on_Si": 0.4, "share_of_its_oxygens_on_Hf": 0.47}, "In": {"effective_coordination_number": 4.82, "oxygen_bond_angstrom": 2.135, "share_of_its_oxygens_on_Si": 0.53, "share_of_its_oxygens_on_Hf": 0.47}}, "Si_O_Si_bridges": 39, "oxygens_on_one_Si": 18, "O_O_bonds": 0}, "structure_from_the_learned_potentials": {"cell_angstrom": [10.5, 10.5, 29.0], "elements": "Si O O O O Si Si O O O Si O Si O O Si Si O Si Si O O O O O O O Si O O Si O O O O O O O Si O Si Si O O Si O Si O O O O Si O O O O Si O O O Si O O Si O O Si O O Si Si Si O O O O Hf O O Hf Hf O O O O O Hf O O O O O Hf O O O Hf O O O O O O Hf O O Hf Hf Hf O O O O O Hf O O Hf Hf Hf O O Hf O O Hf O O O O Hf Hf O O Hf O Hf O Hf Hf O Hf Hf O Ge Ge In O O O O O O In In O Ge O In O Ge O O O O O", "tags": "1111101001001000110101010100110100111100100110101001001000011110010110111121112112111211121211222122111121221212211111122222212121221122221222221111111111111111111111", "positions_angstrom": [[6.321, 5.775, 13.226], [4.827, 8.407, 12.483], [2.854, 9.7, 13.741], [5.499, 10.459, 14.438], [0.249, 4.526, 13.599], [1.683, 9.349, 5.86], [9.251, 6.726, 9.536], [3.358, 4.165, 8.456], [4.925, 0.256, 5.618], [10.157, 6.944, 12.824], [9.61, 0.079, 6.045], [5.833, 0.377, 8.085], [3.683, 1.7, 11.469], [0.012, 7.313, 8.737], [5.95, 8.423, 5.289], [5.747, 9.278, 8.355], [6.868, 0.234, 13.612], [8.714, 0.49, 10.194], [7.364, 8.308, 6.133], [0.928, 1.94, 16.572], [2.105, 6.207, 7.704], [9.329, 5.596, 10.822], [8.967, 1.576, 5.867], [6.882, 4.285, 12.964], [4.511, 8.769, 7.409], [5.628, 8.963, 9.935], [7.072, 8.589, 7.716], [4.584, 9.181, 5.815], [6.787, 9.987, 12.155], [2.387, 1.696, 12.451], [1.116, 0.447, 8.166], [1.364, 5.093, 9.884], [8.209, 4.13, 6.557], [3.106, 8.949, 5.137], [10.416, 0.384, 12.196], [2.576, 7.27, 12.6], [4.873, 2.727, 11.986], [4.34, 0.221, 11.381], [8.014, 2.541, 6.789], [8.266, 6.064, 8.457], [10.42, 6.078, 14.199], [0.682, 6.831, 7.332], [0.907, 7.991, 6.254], [8.158, 10.343, 14.455], [5.409, 9.529, 11.452], [1.533, 2.036, 8.151], [8.865, 6.87, 11.892], [8.243, 2.182, 8.361], [9.979, 2.469, 10.538], [2.145, 10.183, 7.172], [6.48, 2.259, 6.381], [10.249, 0.73, 10.69], [10.131, 0.107, 7.602], [10.202, 5.732, 6.676], [9.156, 6.228, 15.074], [7.892, 6.78, 5.964], [8.597, 5.654, 6.908], [3.987, 2.076, 7.191], [8.492, 9.428, 5.725], [8.759, 7.872, 10.597], [8.386, 2.065, 9.941], [3.662, 6.304, 10.04], [7.25, 2.791, 10.795], [5.31, 1.259, 6.822], [0.48, 10.253, 5.166], [3.384, 2.056, 9.901], [3.064, 2.584, 8.389], [0.934, 0.127, 9.761], [0.424, 8.289, 16.679], [2.675, 5.5, 9.024], [3.526, 8.307, 13.435], [6.46, 2.898, 12.251], [9.379, 0.052, 17.781], [6.087, 6.304, 14.748], [1.986, 9.186, 22.049], [7.377, 4.142, 16.361], [9.446, 9.623, 15.704], [10.287, 2.973, 16.966], [8.985, 9.186, 22.047], [1.208, 0.231, 13.642], [0.554, 9.39, 18.472], [3.737, 8.86, 23.862], [9.011, 5.739, 18.109], [1.355, 7.913, 19.403], [0.284, 0.053, 20.173], [1.982, 1.214, 21.847], [2.079, 6.16, 19.694], [0.121, 5.468, 20.205], [2.533, 4.528, 12.308], [5.486, 3.935, 22.047], [3.29, 2.683, 19.161], [8.986, 3.938, 22.051], [5.511, 6.134, 19.514], [7.541, 0.026, 20.084], [3.735, 1.167, 23.802], [0.234, 6.419, 23.812], [3.737, 10.299, 22.331], [5.317, 4.394, 18.341], [7.236, 6.418, 23.807], [1.987, 3.938, 22.046], [8.004, 8.459, 16.584], [5.296, 9.541, 17.929], [3.968, 7.569, 19.547], [7.468, 9.425, 18.33], [0.238, 3.608, 23.861], [7.232, 5.33, 20.245], [5.485, 7.714, 23.437], [0.235, 10.301, 22.332], [6.704, 2.991, 17.654], [7.234, 3.608, 23.863], [8.314, 2.953, 18.975], [0.235, 8.862, 23.86], [8.983, 1.214, 21.851], [2.187, 2.838, 15.975], [3.528, 3.768, 17.573], [4.797, 2.346, 16.865], [3.266, 10.314, 19.883], [10.163, 4.119, 18.577], [8.728, 6.743, 19.812], [8.985, 7.714, 23.438], [8.987, 6.466, 21.853], [3.737, 6.418, 23.809], [5.485, 2.463, 23.437], [5.483, 1.213, 21.851], [0.235, 1.168, 23.804], [1.968, 1.496, 19.796], [7.234, 8.859, 23.862], [1.653, 4.676, 18.268], [5.483, 6.461, 21.854], [7.027, 0.925, 17.403], [8.986, 2.463, 23.437], [1.985, 7.715, 23.441], [0.242, 2.608, 19.85], [3.083, 6.5, 17.16], [0.236, 5.053, 22.338], [5.487, 9.185, 22.045], [3.736, 5.052, 22.336], [7.236, 1.167, 23.808], [9.076, 1.25, 19.69], [7.236, 5.05, 22.336], [1.984, 6.466, 21.856], [1.986, 2.463, 23.433], [7.237, 10.301, 22.334], [3.735, 3.609, 23.861], [3.385, 5.971, 11.741], [2.031, 7.618, 16.288], [0.508, 4.221, 11.476], [5.726, 6.677, 17.267], [1.358, 6.343, 15.005], [3.77, 5.217, 20.248], [7.445, 6.76, 12.588], [9.298, 8.49, 19.09], [3.981, 4.745, 15.542], [5.292, 0.437, 16.361], [2.277, 4.316, 14.422], [4.926, 5.768, 12.461], [4.634, 6.348, 15.935], [2.636, 9.125, 17.35], [7.697, 6.227, 16.446], [3.685, 7.694, 15.019], [3.799, 9.084, 18.736], [0.417, 0.935, 15.393], [0.191, 9.168, 14.258], [7.033, 1.807, 13.26], [6.921, 7.704, 19.369], [1.418, 0.979, 17.824]]}, "structure_after_r2SCAN": {"cell_angstrom": [10.5, 10.5, 29.0], "elements": "Si O O O O Si Si O O O Si O Si O O Si Si O Si Si O O O O O O O Si O O Si O O O O O O O Si O Si Si O O Si O Si O O O O Si O O O O Si O O O Si O O Si O O Si O O Si Si Si O O O O Hf O O Hf Hf O O O O O Hf O O O O O Hf O O O Hf O O O O O O Hf O O Hf Hf Hf O O O O O Hf O O Hf Hf Hf O O Hf O O Hf O O O O Hf Hf O O Hf O Hf O Hf Hf O Hf Hf O Ge Ge In O O O O O O In In O Ge O In O Ge O O O O O", "tags": "1111101001001000110101010100110100111100100110101001001000011110010110111121112112111211121211222122111121221212211111122222212121221122221222221111111111111111111111", "positions_angstrom": [[6.533, 5.548, 13.114], [4.969, 8.254, 12.438], [2.984, 9.397, 13.821], [5.635, 10.104, 14.352], [0.615, 3.96, 13.564], [1.683, 9.349, 5.86], [9.306, 6.628, 9.554], [3.358, 4.165, 8.456], [4.925, 0.256, 5.618], [10.487, 6.26, 12.709], [9.61, 0.079, 6.045], [5.833, 0.377, 8.085], [3.806, 1.622, 11.466], [0.012, 7.313, 8.737], [5.95, 8.423, 5.289], [5.747, 9.278, 8.355], [6.99, -0.01, 13.574], [8.834, 0.376, 10.139], [7.364, 8.308, 6.133], [1.126, 1.362, 16.448], [2.105, 6.207, 7.704], [9.322, 5.371, 10.709], [8.967, 1.576, 5.867], [7.11, 4.065, 12.913], [4.511, 8.769, 7.409], [5.629, 8.898, 9.904], [7.072, 8.589, 7.716], [4.584, 9.181, 5.815], [6.848, 9.928, 12.033], [2.629, 1.683, 12.617], [1.116, 0.447, 8.166], [1.334, 5.079, 9.822], [8.209, 4.13, 6.557], [3.106, 8.949, 5.137], [10.597, 0.438, 12.175], [2.793, 7.046, 12.586], [5.038, 2.554, 12.011], [4.32, 0.088, 11.362], [8.014, 2.541, 6.789], [8.266, 6.064, 8.457], [10.74, 5.488, 14.183], [0.682, 6.831, 7.332], [0.907, 7.991, 6.254], [8.289, 9.998, 14.342], [5.446, 9.432, 11.431], [1.533, 2.036, 8.151], [9.111, 6.557, 11.925], [8.243, 2.182, 8.361], [10.064, 2.381, 10.456], [2.145, 10.183, 7.172], [6.48, 2.259, 6.381], [10.345, 0.674, 10.667], [10.131, 0.107, 7.602], [10.202, 5.732, 6.676], [9.403, 5.665, 14.949], [7.892, 6.78, 5.964], [8.597, 5.654, 6.908], [3.987, 2.076, 7.191], [8.492, 9.428, 5.725], [9.025, 7.709, 10.759], [8.481, 1.95, 9.91], [3.69, 6.3, 9.988], [7.336, 2.557, 10.815], [5.31, 1.259, 6.822], [0.48, 10.253, 5.166], [3.41, 2.03, 9.921], [3.064, 2.584, 8.389], [1.026, 0.06, 9.739], [0.63, 7.897, 16.403], [2.675, 5.5, 9.024], [3.73, 8.051, 13.46], [6.632, 2.667, 12.292], [9.508, -0.509, 17.612], [6.19, 5.942, 14.634], [2.188, 8.579, 21.869], [7.56, 3.596, 16.159], [9.512, 9.109, 15.566], [10.506, 2.428, 16.796], [9.186, 8.579, 21.868], [1.231, -0.278, 13.59], [0.696, 8.819, 18.3], [3.938, 8.253, 23.682], [9.22, 5.18, 17.93], [1.544, 7.303, 19.134], [0.472, -0.53, 19.994], [2.183, 0.606, 21.668], [2.279, 5.57, 19.535], [0.31, 4.883, 20.03], [2.789, 4.339, 12.074], [5.687, 3.327, 21.868], [3.484, 2.048, 18.899], [9.188, 3.331, 21.871], [5.712, 5.533, 19.354], [7.734, -0.554, 19.918], [3.936, 0.56, 23.622], [0.436, 5.812, 23.632], [3.938, 9.692, 22.151], [5.524, 3.786, 18.18], [7.437, 5.811, 23.627], [2.188, 3.33, 21.866], [8.132, 7.909, 16.391], [5.458, 8.925, 17.818], [4.138, 6.964, 19.435], [7.611, 8.852, 18.198], [0.439, 3.001, 23.681], [7.441, 4.732, 20.056], [5.686, 7.106, 23.258], [0.436, 9.694, 22.152], [6.902, 2.432, 17.45], [7.435, 3.001, 23.683], [8.518, 2.371, 18.765], [0.436, 8.254, 23.681], [9.184, 0.607, 21.671], [2.416, 2.176, 15.829], [3.723, 3.221, 17.382], [5.004, 1.845, 16.612], [3.446, 9.73, 19.741], [10.36, 3.552, 18.408], [8.92, 6.159, 19.646], [9.186, 7.107, 23.258], [9.188, 5.858, 21.674], [3.938, 5.81, 23.63], [5.686, 1.855, 23.257], [5.684, 0.606, 21.671], [0.436, 0.56, 23.624], [2.157, 0.927, 19.637], [7.435, 8.252, 23.682], [1.856, 4.1, 18.102], [5.684, 5.854, 21.674], [7.151, 0.33, 17.254], [9.187, 1.855, 23.257], [2.186, 7.108, 23.261], [0.437, 2.035, 19.678], [3.294, 5.965, 17.015], [0.437, 4.446, 22.158], [5.688, 8.577, 21.865], [3.938, 4.444, 22.156], [7.437, 0.56, 23.628], [9.263, 0.685, 19.53], [7.437, 4.443, 22.156], [2.185, 5.858, 21.677], [2.187, 1.856, 23.253], [7.438, 9.694, 22.154], [3.936, 3.002, 23.681], [3.628, 5.815, 11.676], [2.24, 7.123, 16.15], [0.648, 4.148, 11.445], [5.908, 6.069, 17.142], [1.62, 5.916, 14.92], [3.964, 4.595, 20.051], [7.733, 6.559, 12.701], [9.467, 7.907, 18.891], [4.14, 4.222, 15.303], [5.354, -0.128, 16.315], [2.692, 3.368, 14.023], [5.28, 5.623, 12.123], [4.771, 5.823, 15.814], [2.843, 8.586, 17.213], [7.886, 5.664, 16.291], [3.908, 7.314, 14.965], [3.958, 8.473, 18.624], [0.52, 0.35, 15.318], [0.138, 8.713, 13.918], [7.15, 1.59, 13.339], [7.112, 7.117, 19.225], [1.562, 0.38, 17.689]]}, "run_times": ["melt and quench of 2 cells with the learned potential PET-MAD, 64 runs (166 atoms): 2,093 to 8,731 s each on 4 vCPUs (AMD EPYC, Intel Xeon).", "r²SCAN relaxation, 128 runs (166 atoms): 123 to 1,197 s each on 16 vCPUs (AMD EPYC, Intel Xeon).", "HSE06 single point, 4 runs (166 atoms): 577 to 977 s each on 16 vCPUs (AMD EPYC, Intel Xeon)."]}